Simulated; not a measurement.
{"formula": "Pt2IrTe6", "space_group": "C2/m", "property": "plasma frequency and Fermi velocity", "method": {"name": "r²SCAN+rVV10", "program": "The DFT code and BoltzTraP2 26.3.1", "known_error": "In our tests on 28 metals, its plasma frequencies missed the measured ones by 13% in the median and were mostly too high, most of all in the magnets Fe and FeSn, at 1.7 and 2.6 times the measured."}, "notes": ["BoltzTraP2 interpolated the bands from 614 irreducible k-points. The sums over the Fermi surface are at 300 K, without spin–orbit coupling. The plasma frequency is Drude's, unscreened. All electrons are taken to have one mean free path λ, which isn't calculated. Correlations that make electrons heavier are left out."], "structure": {"cell": {"a": 12.007, "b": 3.968, "c": 10.983, "beta": 112.68}, "sites": [["Pt", "4i", 0.3334, 0, 0.6665], ["Ir", "2a", 0, 0, 0], ["Te", "4i", 0.005, 0, 0.2427], ["Te", "4i", 0.3283, 0, 0.4192], ["Te", "4i", 0.3409, 0, 0.9142]], "relaxed_in": "r²SCAN+rVV10", "starting_structure": "a calculated one from the Alexandria database"}, "values": {"plasma_frequency_eV": 2.31, "rms_fermi_velocity_1e5_m_per_s": 4.01, "resistivity_times_mean_free_path_1e-16_ohm_m2": 42.3, "lowest_plasma_frequency_eV": 1.75, "highest_plasma_frequency_eV": 2.82, "resistivity_times_mean_free_path_along_best_axis_1e-16_ohm_m2": 29.7, "resistivity_times_mean_free_path_along_worst_axis_1e-16_ohm_m2": 62.4}, "ground_state": {"method": "r²SCAN+rVV10", "program": "dft", "energy_above_hull_meV_per_atom": 57, "magnetic_order": "none"}, "notes_on_the_results": {"notes": ["The plasma frequency is 2.82 eV along b, 2.23 at 12° from the normal to the ab plane and 1.75 at 12° from a, with a root mean square of 2.31. On their own k-mesh, these sums have 0.34 states per eV and atom at the Fermi level.", "The resistivity times λ is 29.7 × 10⁻¹⁶ Ω m² along b, 47.0 at 12° from the normal to the ab plane and 62.4 at 12° from a, with a harmonic mean of 42.3.", "The remaining notes are on the crystal's structure and ground state.", "The crystal lies 57 meV per atom above another structure of this formula, one built by analogy with a form of PdPt₂Te₆, in space group P-31m."]}, "run_times": {"this_property": ["r²SCAN+rVV10 single point with band energies, 5 runs (9 atoms, 180 k-points): from 13 s (bands at 82 k-points) to 26 s (bands at 320 k-points) on 16 vCPUs (Intel Xeon), summing to 1.7 min.", "BoltzTraP2, band interpolation and Boltzmann transport, 3 runs (9 atoms): from 4 s (5 bands, 82 irreducible k-points) to 6 s (6 bands, 614 irreducible k-points) on 4 vCPUs (AMD EPYC), summing to 16 s.", "Together these used 28 vCPU-minutes."]}}